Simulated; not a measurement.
{"fragment": "SiOH", "formula": "SiHO", "face": "Ru(10-11)", "about": "Part of a network of reactions for the thermal atomic layer deposition of Ru on itself. The slab was cut from the crystal at rev-vdW-DF2's lattice (a = 2.711, c = 4.276 Å), and is 6.5 Å thick, with its lowest 50% of atoms held. In rev-vdW-DF2 its surface energy is 10% above that of the lowest face that was tried, (0001). In rev-vdW-DF2's tests of this slab with Cl, CO and an adatom, a finer k-mesh than the energies' moved an energy of adsorption by up to 0.02 eV (1.0%), a wider cell (where the site was the same) by 0.008 eV (0.4%), and more held layers by 0.09 eV (4.8%), where the percentages are of those energies' mean size.", "method": "Plane-wave PAW DFT. rev-vdW-DF2 made the structures and vibrations, from starts that learned potentials proposed, and r²SCAN+rVV10, optB88-vdW and RPBE are single points on those structures. optB88-vdW is close kin to rev-vdW-DF2, so their agreement shows little, and RPBE has no dispersion, so it binds large fragments too weakly. A star marks what is adsorbed. Each fragment is alone in its cell on a clean face, where a film that grows is crowded and rough. Energies are electronic, with no zero-point energy unless they say so. The slab is Ru56, with its lowest 28 atoms held, in a cell of 0.93 nm² by 22.5 Å, with a dipole correction. Its k-mesh is 2×2 shifted for structures and 3×3 for energies, which are extrapolated from a Gaussian smearing of 0.2 eV. Each energy had a search for lower electronic states. rev-vdW-DF2's also tested for a magnet, and the other methods have spin only where it found one. Free molecules and solids were relaxed in rev-vdW-DF2 too, in cells and meshes of their own, and each method has one cutoff for them and the slab. Atoms count as bonded within 1.22 times the sum of their covalent radii plus 0.1 Å, and hollows of different stacking aren't told apart. Wavenumbers are with the slab held still, so by the reduced mass the stretch of a bond to one of its atoms is too low, by up to about half where that atom is much the lighter.", "search": "The learned potential PET-MAD relaxed 40 starts, which were made by docking it at random sites. It then tried 16 changes to the lowest. Another learned potential relaxed 96 more starts. DFT relaxed 3 of the proposed structures.", "known_errors": ["Against 9 binding energies of H, O and small molecules on Ru, Rh and Ir, derived from measurements, the mean absolute error was 0.33 eV (29% of the mean size) in rev-vdW-DF2, 0.49 (43%) in r²SCAN+rVV10, 0.33 (29%) in optB88-vdW and 0.29 (25%) in RPBE. In rev-vdW-DF2, all of them were too strong. RPBE's error is mostly that of NH₃ and two alkanes, which it binds too weakly or not at all. In rev-vdW-DF2, 7 differences between them of over 0.2 eV (0.61 on average) were 25% off, and 100% had the right sign. So rev-vdW-DF2 missed our pass mark (0.2 eV and 25%, with differences under 50% off and 85% right in sign). Trends between faces are barely tested. No measured case had a halogen, a precursor or a large ligand, or was on Mo or a compound.", "A random 75 early fragments were searched again, about three times as hard and from another seed. In rev-vdW-DF2 that found a state over 0.1 eV lower (3% of a mean formation energy) in 6 of them, by at most 0.8 eV. The larger ones among them had had about 50 to 65 starts on PET-MAD, where later ones have 112."], "formation_energy_eV": {"reaction": "H2O(g) + SiH4(g) → SiOH* + 2.5 H2(g)", "rev-vdW-DF2": -3.28, "r²SCAN+rVV10": -3.52, "optB88-vdW": -3.16, "RPBE": -2.67, "range": "0.85 eV, 27% of their mean size (0.36 eV without RPBE)", "signs": "agree"}, "in_rev-vdW-DF2": {"bonded": "Si to 4 Ru", "bonds_to_the_slab_Å": {"Si3–Ru(s)": [2.43, 2.43, 2.44, 2.44]}, "own_bonds_Å": {"O1–H2": 0.97, "O1–Si3": 1.65}, "bader_charge_e": 0.39, "bader_charges_e": {"O1": -1.38, "H2": 0.58, "Si3": 1.19}, "work_function_eV": {"clean": 5.2, "with_it": 5.07}, "d_band_centre_of_the_bonded_atoms_when_clean_eV": -1.38, "largest_move_of_a_slab_atom_Å": 0.08, "wavenumbers_cm-1": "51 112 114 249 258 260 737 876 3705", "poses_and_their_eV_above_it_on_the_structures_mesh": [["Si to 4 Ru", 0.0], ["Si to 3 Ru", 0.67]], "structure_Å": "O1 0.00 0.00 3.00; H2 0.48 -0.72 3.43; Si3 -0.09 -0.02 1.35; Ru(s) 1.12 -1.39 -0.25; Ru(s) 1.13 1.35 -0.25; Ru(s) -1.60 1.39 0.06; Ru(s) -1.60 -1.43 0.05"}, "run_times": ["a search for a fragment's poses with the learned potential PET-MAD (59 atoms): 107 s on 16 vCPUs (AMD EPYC).", "relaxations with a learned potential, and not DFT (59 atoms): 19 s on one shared H100.", "rev-vdW-DF2 relaxation of a slab, 4 runs (56 to 59 atoms): 27 to 75 s each on 16 vCPUs (AMD EPYC).", "rev-vdW-DF2 single point on a slab, with a search for lower electronic states, 3 runs (56 to 59 atoms): 19 to 238 s each on 16 vCPUs (AMD EPYC).", "r²SCAN+rVV10 single point on a slab, with a search for lower electronic states, 2 runs (56 to 59 atoms): 134 to 158 s each on 16 vCPUs (AMD EPYC).", "optB88-vdW single point on a slab, with a search for lower electronic states, 2 runs (56 to 59 atoms): 43 to 45 s each on 16 vCPUs (AMD EPYC).", "RPBE single point on a slab, with a search for lower electronic states, 2 runs (56 to 59 atoms): 25 to 65 s each on 16 vCPUs (AMD EPYC, Intel Xeon).", "rev-vdW-DF2 force constants of an adsorbate by finite differences in the DFT code (59 atoms): 221 s on 16 vCPUs (AMD EPYC)."]}